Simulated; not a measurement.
{"formula": "CsTl2LaF6", "space_group": "R3", "property": "refractive index and optical absorption", "method": {"name": "r²SCAN by independent particles, moved to HSE06's gap, without excitons, local fields, phonons or spin–orbit coupling", "program": "dft", "known_error": "In our tests on 54 crystals with direct gaps over 1.2 eV, it missed the refractive index measured below the gap by 3% on average, while Abbe numbers were about a quarter too high, and absorption near the edge was often only half the measured."}, "notes": ["If p, d or f levels of Tl form a band edge, spin–orbit coupling mixes them, which can brighten a weak or forbidden transition, though not one that parity forbids. r²SCAN misplaces the f levels of La, so the transitions from or to them are unreliable.", "The onsets share the error of HSE06's gap. In our tests on ten halides of Tl or Pb, HSE06 without spin–orbit coupling missed the measured gap by 0.3 eV on average, either way.", "In our tests on five halides of Tl or Pb, HSE06's gap with the coupling was 0.4 to 1.0 eV narrower than the measured one.", "Coordinates of k are in the reciprocal axes of the conventional cell.", "The remaining notes are on the crystal's structure and ground state.", "Without spin–orbit coupling, the gap in r²SCAN of a halide of Tl or Pb is typically about 10% too narrow.", "With spin–orbit coupling a gap in r²SCAN is usually too narrow, so it needn't be nearer the real one than the gap without."], "caution": "Some of these results are doubtful; see the notes after them.", "values": {"refractive_index_at_long_wavelengths": 1.65, "electronic_permittivity": 2.71, "refractive_index_at_589_nm": 1.67, "refractive_index_at_589_nm_by_polarisation": {"across c": 1.67, "along c": 1.68}, "birefringence_at_long_wavelengths": 0.008, "birefringence_at_589_nm": 0.01, "abbe_number": 36, "onset_of_direct_absorption_at_1_per_μm_eV": 5.82, "onset_above_band_gap_eV": 0.35, "onset_of_direct_absorption_at_10_per_μm_eV": 5.93, "direct_absorption_at_589_nm_per_μm": 0, "efficiency_of_an_ideal_solar_cell_0.5_μm_thick_by_direct_absorption_percent": 0.0}, "structure": {"cell": {"a": 6.98, "c": 16.564}, "sites": [["Cs", "3a", 0, 0, 0], ["Tl", "3a", 0, 0, 0.2358], ["Tl", "3a", 0, 0, 0.7416], ["La", "3a", 0, 0, 0.5175], ["F", "9b", 0.0657, 0.7257, 0.1256], ["F", "9b", 0.1037, 0.4148, 0.2838]], "relaxed_in": "r²SCAN", "starting_structure": "a calculated one from the Alexandria database"}, "ground_state": {"method": "r²SCAN", "program": "dft", "energy_above_hull_meV_per_atom": 90, "magnetic_order": "none"}, "notes_on_the_results": {"notes": ["Every transition is moved up by 0.72 eV, which makes the least direct gap 5.62 eV, as in HSE06. The band gap in HSE06 is 5.47 eV, and without phonons nothing is absorbed between the two.", "The transition across r²SCAN's least direct gap, at the zone-boundary point k = (0, 0.5, 1), is weak: its Kane energy 2|p|²/m is 0.05 eV, as a mean over polarisations (0.07 across c and 0.02 along c). The first transition at that point whose mean Kane energy is 1 eV or more lies 0.25 eV higher.", "The polarisations' onsets lie close together: their spread, from where one reaches 1 per μm to where all do, is 0.03 eV.", "Up to 13 eV, the mean ε₂, smoothed by 0.1 eV, has peaks of 4.0 at 6.5 eV, 2.7 at 8.9 eV, 2.3 at 10.5 eV and 2.0 at 12.1 eV.", "Spin–orbit coupling, which is left out, narrows the least direct gap by 0.17 eV, and may move the onsets by as much."]}, "run_times": {"this_property": ["HSE06 single point with band energies (10 atoms, 3×3×3 k-mesh, bands at 3 k-points): 28 s on 16 vCPUs (Intel Xeon).", "r²SCAN single point with independent-particle optics (10 atoms, 4×4×4 k-mesh, 100 bands, k·p interpolation between the k-points): 55 s on 4 vCPUs (Intel Xeon).", "r²SCAN single point with independent-particle optics (10 atoms, 4×4×4 k-mesh, 1 k-point for the optics, 38 empty bands): 21 s on 4 vCPUs (Intel Xeon).", "Together these used 13 vCPU-minutes."]}}